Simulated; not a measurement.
{"formula": "Co3Zn10", "space_group": "Fmm2", "property": "orbital make-up of the electronic states", "method": {"name": "r²SCAN, with Löwdin's projections of the states", "program": "our DFT code", "known_error": "In our tests on 61 crystals, our DFT code and VASP agreed within 0.05 eV on a centre and 1 point on a share nine times in ten, but another choice of orbitals often changes a share by 10 to 60% of itself, and typically moves a centre by 0.1 eV, or by 0.3 for an early metal's d and 0.7 for a metal's p."}, "notes": ["Our DFT code projects the states on free atoms' orbitals, made orthogonal by Löwdin's method, and our own script averages over energy, so counts and shares are approximate.", "A shell's centre is the mean energy of the middle 80% of its filled states, over all its element's atoms, and its marks are the means around their 10% and 90% points. Its count includes its share of the bonds, so a formally empty shell has one too.", "In our tests against measurement (in arXiv:1505.05245 and arXiv:2007.11150), r²SCAN put the d states of Zn and Cd 1.6 to 3.2 eV too high.", "Energies are from the Fermi level, and states are counted down to −12 eV, or −17 for Zn 3d. A shell may have gaps between its marks, so its centre is a mean and needn't be a level. Weight in a distant band can pull a mark far out, and the centre too.", "Densities of states are of both spins, and are converged to about 5%, except beside narrow peaks and in dips. Those at the Fermi level are averaged over about 0.1 eV, so beside a steep edge they take in its tail.", "The rest of the states lies in shells that aren't named, such as most elements' outer s, or in no orbital, as between the atoms. Most metals' empty p shells aren't projected on, so their neighbours' counts and shares take in part of that weight.", "The remaining notes are on the crystal's structure and ground state.", "r²SCAN puts the magnetic metals Cr, Fe and Co too low in energy beside many of their compounds, so one that has been made can seem unstable, most of all where that element is among its competing phases.", "r²SCAN can give a metal moments that are too large, or that the real one lacks, and can choose the wrong order."], "values": {"filled_shells": {"Co 3d": {"electrons_per_atom": 8.0, "centre_eV": -2.25, "lower_mark_eV": -4.2, "upper_mark_eV": -0.7}, "Zn 3d": {"electrons_per_atom": 10.0, "centre_eV": -7.72, "lower_mark_eV": -8.4, "upper_mark_eV": -7.1}}, "states_at_the_fermi_level_per_eV_per_atom": 0.31, "mean_states_per_eV_per_atom_in_ranges_from_the_fermi_level": {"−1.5 to 0 eV": 0.54, "−0.3 to 0 eV": 0.41, "0 to 0.3 eV": 0.32, "0 to 1.5 eV": 0.36}, "shares_at_the_fermi_level_percent": {"Co 3d": 60, "Zn 3d": 1, "the rest": 38}, "states_at_the_fermi_level_per_eV_per_atom_of_its_element": {"Co 3d": 0.81, "Zn 3d": 0.006}}, "structure": {"cell": {"a": 12.513, "b": 12.413, "c": 8.811}, "sites": [["Co", "8c", 0, 0.1657, 0], ["Co", "8d", 0.0944, 0, 0.0721], ["Co", "8d", 0.1688, 0, 0.3331], ["Zn", "4a", 0, 0, 0.5302], ["Zn", "4a", 0, 0, 0.8165], ["Zn", "8c", 0, 0.1045, 0.2758], ["Zn", "8c", 0, 0.1934, 0.7151], ["Zn", "8d", 0.2029, 0, 0.6112], ["Zn", "16e", 0.1291, 0.1777, 0.4734], ["Zn", "16e", 0.1757, 0.1211, 0.8694], ["Zn", "16e", 0.1788, 0.1762, 0.1689]], "relaxed_in": "r²SCAN", "starting_structure": "a guess, made by putting other elements into another crystal's structure, and relaxing or resizing it with learned potentials"}, "ground_state": {"method": "r²SCAN", "program": "our DFT code", "energy_above_hull_meV_per_atom": 14, "magnetic_order": "ferromagnetic"}, "notes_on_the_results": {"notes": ["Within 1.5 eV of the Fermi level the density of states, per eV and atom and averaged over about 0.1 eV, is highest (0.67) at −1.25 eV. Within 1.5 eV of the Fermi level it is lowest (0.28) at +1.15 eV."]}, "run_times": {"this_property": ["Our DFT code, r²SCAN single point with density of states, 2 runs (26 atoms, 11×11×11 k-mesh for the density of states, spin-polarised): 14 min (6×6×6 k-mesh) and 15 min (9×9×9 k-mesh) on 16 vCPUs (Intel Xeon)."]}}